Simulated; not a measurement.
{"formula": "Ba2Bi2O2Se3", "space_group": "C2/m", "property": "electric field gradients and quadrupole couplings", "method": {"name": "r²SCAN+rVV10", "program": "dft", "known_error": "In our tests on 74 crystals, 83 quadrupole couplings of various elements lay typically 10% from the measured ones, and within 25% four times in five, though small ones can be far off."}, "notes": ["The gradients are for atoms at rest. Vzz is the tensor's principal value of largest size. A coupling is the size of eQVzz/h, for the isotope's tabulated quadrupole moment Q (Stone, IAEA, INDC(NDS)-0833, 2021, and for Bi arXiv:2503.19488). A site's number counts its element's sites in the structure's order. The gradients are calculated with harder PAW data than usual, which can change the gradients at elements other than Bi by about a tenth.", "Spin–orbit coupling is left out, which can move the gradients at and beside Bi. In our tests it moved some heavy elements' by next to nothing, and Bi's in Bi₂Se₃ by over half.", "The remaining notes are on the crystal's structure and ground state.", "Without spin–orbit coupling, the gap in r²SCAN+rVV10 of a compound of Pb, Bi or Po can be far wider than the real one, as it is in PbTe and Bi₂Te₃.", "With spin–orbit coupling a gap in r²SCAN+rVV10 is usually too narrow, so it needn't be nearer the real one than the gap without."], "structure": {"cell": {"a": 13.905, "b": 4.18, "c": 9.781, "beta": 123.6}, "sites": [["Ba", "4i", 0.0989, 0, 0.3963], ["Bi", "4i", 0.3135, 0, 0.8668], ["O", "4i", 0.3138, 0, 0.6543], ["Se", "2a", 0, 0, 0], ["Se", "4i", 0.3611, 0, 0.2709]], "relaxed_in": "r²SCAN+rVV10", "starting_structure": "a measured one from the Crystallography Open Database"}, "values": {"sites": {"Ba": {"Vzz_1e21_V_per_m2": 7.47, "asymmetry": 0.02, "isotope": "137Ba", "quadrupole_coupling_size_MHz": 42.6, "highest_NQR_line_MHz": 21.3}, "Bi": {"Vzz_1e21_V_per_m2": -36.6, "asymmetry": 0.04, "Vzz_axis": "towards a neighbouring O", "isotope": "209Bi", "quadrupole_coupling_size_MHz": 374, "highest_NQR_line_MHz": 62.3}, "O": {"Vzz_1e21_V_per_m2": 8.35, "asymmetry": 0.03, "isotope": "17O", "quadrupole_coupling_size_MHz": 5.17, "highest_NQR_line_MHz": 1.55}, "Se1": {"Vzz_1e21_V_per_m2": -21.7, "asymmetry": 0.24}, "Se2": {"Vzz_1e21_V_per_m2": -14.8, "asymmetry": 0.25}}}, "ground_state": {"method": "r²SCAN+rVV10", "program": "dft", "energy_above_hull_meV_per_atom": 0, "magnetic_order": "none"}, "notes_on_the_results": {"notes": ["By Löwdin's projections, Bi's p orbital along the axis of Vzz holds 0.68 electrons, and the two across it 0.72 each on average. These counts move charge from anions to cations, so they compare only between sites with like neighbours, and to about 0.03 electron. In our tests an imbalance of under 0.2 electron followed the gradient poorly.", "The remaining notes are on the crystal's structure and ground state.", "The crystal's relaxation began in space group P2_1/c with 18 atoms in the primitive cell, and ended within 0.03 Å of the higher symmetry of space group C2/m."]}, "run_times": {"this_property": ["r²SCAN+rVV10 single point with electric field gradients (9 atoms, 180 k-points, 800 eV cutoff): 47 s on 4 vCPUs (AMD EPYC).", "r²SCAN+rVV10 single point (9 atoms, 180 k-points): 19 s on 4 vCPUs (AMD EPYC).", "Together these used 4.4 vCPU-minutes."]}}